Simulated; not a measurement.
{"material": "amorphous SiO₂/largely crystalline HfO₂ with an oxide layer of 50% Be and 50% Cs", "family": "dipole layers between amorphous silica and largely crystalline hafnia", "design": {"dopant": "Cs", "codopant": "Be", "share": 50}, "added_cations_1e14_per_cm2": {"Be": 3.63, "Cs": 3.63}, "method": "Learned potentials made this structure. NEP89 quenched the two films, and PET-MAD relaxed them, and then, with every mass set to 25 u, melted the middle of the stack at 5000 K, held it at 3200 K for 4.5 ps, cooled it to 1400 K in 9 ps and then to 100 K, and relaxed it. r²SCAN at 500 eV (PAW, Γ point, dipole correction) then relaxed it for up to 12 steps, towards 0.12 eV/Å. Atoms tagged 0 stayed where the potentials put them, and those tagged 2 moved as one body. The undoped stacks' and crystalline oxides' values were calculated beforehand in the DFT code, with the same PAW files. A threshold shift is the vacuum step of a blank, which is the same stack with a layer of HfO₂, less this stack's.", "check_against_measurements": "This method missed its check: for six elements, differences between mean shifts were 0.32 V off, where 0.25 was allowed and predicting no change gives 0.44. That supports a large change's direction, and not its size. The other quantities are unchecked. No measured shift was compared for Be. No measured shift was compared for Cs.", "limits": "There is no silicon channel, gate metal or fixed charge, and the layer was put at the interface by hand. The potentials have no explicit long-range electrostatics. PET-MAD's energies favour large dipoles more than r²SCAN's do, so it probably exaggerates differences between layers. The slab's free faces can set its gap. The melt's height is fixed by an assumed volume for each oxide, which the added thickness mostly repeats.", "note": "This is one small glass. Its step scatters from glass to glass by 0.6 to 1.2 V, depending on the layer, so only the mean of many is a prediction. A state's shares are as the DFT code divides it among the atoms, and another division would give other shares.", "zero_of_the_shifts": "The blank only adds HfO₂ to HfO₂, which should shift nothing, yet its vacuum step lies 0.26 ± 0.05 V from that of the stack with no layer, for an unknown cause. So the zero of these shifts is unsure by about that much, and those from the blank were mostly more negative than the measured ones.", "threshold_shift_of_all_cells_V": {"mean": -1.373, "standard_error": 0.101, "cells": 124, "mean_from_the_stack_with_no_layer": -1.105}, "r2SCAN": {"vacuum_step_hafnia_less_silica_eV": 0.284, "slab_gap_eV": 3.718, "highest_filled_state_shares": {"O": 0.95, "Si": 0.0, "Hf": 0.04, "Cs": 0.0, "Be": 0.0}, "lowest_empty_state_shares": {"O": 0.67, "Si": 0.27, "Hf": 0.0, "Cs": 0.05, "Be": 0.0}, "threshold_shift_V": -1.3, "largest_force_left_eV_per_angstrom": 0.088, "dopants": {"Be": {"effective_coordination_number": 2.98, "oxygen_bond_angstrom": 1.552, "share_of_its_oxygens_on_Si": 0.22, "share_of_its_oxygens_on_Hf": 0.67}, "Cs": {"effective_coordination_number": 6.11, "oxygen_bond_angstrom": 3.152, "share_of_its_oxygens_on_Si": 0.39, "share_of_its_oxygens_on_Hf": 0.65}}, "Si_O_Si_bridges": 46, "oxygens_on_one_Si": 4, "O_O_bonds": 0}, "structure_from_the_learned_potentials": {"cell_angstrom": [10.5, 10.5, 29.0], "elements": "O Si O O O Si Si Si Si O O Si O O O O Si O O O O O O Si O Si O O O O O Si O O O O Si O O Si O O Si O Si Si O O O Si Si Si Si O Si Si O Si O O O Si Si O O O O O O O O O O Hf O O O Hf Hf Hf O O O Hf O O O O Hf Hf Hf Hf O Hf Hf O O O O O Hf Hf O O O Hf Hf Hf O O O O O O O Hf O O O O O O O Hf O O Hf Hf Hf O O Hf O O O O Hf O O O O O O Hf Cs O O O Cs Be O Cs Be Be O O Be Cs", "tags": "10011101111111000001100011010111011110101011100001010001110100000111000122221112212121111111212211222121222122221112111221121212211122112211221211111111111111", "positions_angstrom": [[3.678, 1.82, 12.167], [4.524, 10.298, 5.774], [1.972, 4.996, 6.32], [3.639, 0.149, 9.873], [1.088, 4.514, 10.124], [4.54, 2.989, 12.993], [3.104, 3.962, 6.891], [1.803, 7.384, 12.961], [6.272, 7.694, 10.324], [0.852, 8.746, 10.097], [1.359, 6.574, 11.651], [0.797, 9.69, 11.423], [2.856, 2.71, 10.0], [8.62, 2.906, 13.068], [4.598, 0.019, 7.412], [3.506, 0.895, 5.111], [0.924, 6.164, 6.786], [7.426, 4.479, 6.168], [9.435, 8.549, 8.484], [3.377, 6.945, 13.043], [7.392, 8.777, 10.983], [1.912, 10.171, 6.716], [0.801, 6.593, 8.355], [9.848, 1.529, 6.119], [1.661, 8.989, 12.61], [0.293, 5.518, 11.114], [3.828, 8.836, 5.55], [7.609, 0.965, 11.734], [4.62, 3.964, 6.224], [4.201, 2.821, 14.521], [0.512, 2.997, 14.305], [10.47, 7.614, 9.307], [3.237, 8.404, 8.069], [4.509, 4.592, 12.661], [9.277, 4.86, 14.87], [5.438, 7.009, 11.571], [2.93, 1.317, 10.804], [7.57, 10.186, 7.368], [10.099, 4.771, 12.343], [2.565, 8.672, 6.595], [9.703, 9.794, 11.887], [9.697, 3.078, 6.525], [9.809, 3.853, 13.695], [6.993, 6.322, 9.704], [7.482, 2.603, 11.961], [2.15, 1.126, 5.994], [9.974, 0.565, 7.432], [9.91, 5.659, 6.402], [6.497, 2.114, 6.755], [2.68, 4.315, 9.81], [7.138, 0.727, 6.184], [8.302, 10.161, 11.097], [8.919, 4.444, 6.874], [8.658, 4.427, 8.492], [4.135, 9.626, 8.697], [7.294, 4.703, 9.375], [5.35, 8.67, 9.395], [4.191, 6.005, 11.971], [6.092, 4.233, 8.37], [1.473, 0.649, 11.169], [2.488, 2.455, 6.89], [8.942, 10.105, 8.25], [6.124, 3.7, 6.826], [1.508, 7.546, 6.112], [8.492, 1.073, 5.339], [7.456, 3.701, 10.702], [8.731, 0.259, 9.675], [9.756, 6.545, 10.34], [3.309, 4.565, 8.356], [6.03, 0.002, 5.238], [0.724, 1.404, 5.262], [3.482, 5.469, 10.622], [3.63, 2.691, 22.071], [5.38, 3.808, 22.352], [0.133, 5.218, 21.87], [5.373, 5.179, 23.821], [8.576, 1.032, 19.487], [7.089, 10.094, 19.683], [7.087, 5.334, 19.635], [7.133, 1.225, 23.462], [7.131, 10.468, 21.88], [8.809, 6.497, 19.832], [1.879, 10.429, 23.834], [8.875, 7.733, 18.132], [7.128, 7.942, 22.062], [5.355, 9.197, 20.289], [1.839, 9.652, 20.148], [0.01, 9.343, 18.165], [1.846, 8.334, 18.365], [3.831, 10.472, 19.705], [0.077, 5.324, 19.683], [5.121, 2.721, 18.456], [3.618, 5.219, 21.87], [9.154, 2.714, 18.536], [8.884, 3.807, 22.355], [8.877, 5.181, 23.822], [3.778, 4.358, 17.951], [3.48, 9.484, 18.064], [8.886, 10.429, 23.832], [5.381, 10.43, 23.835], [5.378, 9.06, 22.362], [3.702, 5.367, 19.775], [3.627, 10.467, 21.878], [6.301, 4.334, 15.473], [0.133, 2.692, 22.073], [3.624, 6.47, 23.456], [1.881, 3.809, 22.358], [10.399, 0.007, 19.769], [0.132, 10.469, 21.874], [0.126, 7.943, 22.066], [5.384, 2.372, 23.881], [1.873, 7.622, 23.885], [8.891, 9.145, 20.261], [5.438, 6.368, 19.459], [3.235, 1.767, 18.935], [3.632, 1.222, 23.462], [5.662, 1.023, 19.364], [9.009, 3.939, 20.236], [1.825, 4.302, 20.171], [1.883, 2.371, 23.889], [5.378, 7.619, 23.884], [0.353, 6.79, 18.237], [1.957, 2.623, 16.784], [7.125, 6.472, 23.451], [5.392, 2.12, 16.662], [7.123, 5.218, 21.866], [7.944, 4.469, 16.441], [8.878, 9.06, 22.358], [0.132, 1.22, 23.462], [0.491, 1.716, 18.818], [2.045, 7.76, 16.462], [0.611, 6.495, 16.073], [7.134, 2.693, 22.068], [8.874, 7.622, 23.882], [8.674, 2.592, 16.626], [2.561, 6.93, 19.535], [1.876, 9.06, 22.359], [3.626, 7.942, 22.071], [7.596, 6.102, 17.657], [5.317, 3.929, 20.243], [1.877, 5.18, 23.832], [8.882, 2.372, 23.888], [7.106, 3.672, 18.362], [0.126, 6.474, 23.455], [3.049, 0.23, 15.269], [9.348, 7.487, 16.189], [0.818, 7.033, 14.138], [10.066, 4.428, 17.938], [8.538, 0.126, 15.412], [5.342, 3.121, 15.529], [1.776, 4.827, 15.952], [5.055, 7.22, 16.596], [1.25, 3.375, 15.594], [2.65, 4.036, 16.962], [7.408, 9.105, 18.0], [6.07, 2.632, 12.674], [1.887, 2.073, 18.22], [8.169, 7.084, 13.444]]}, "structure_after_r2SCAN": {"cell_angstrom": [10.5, 10.5, 29.0], "elements": "O Si O O O Si Si Si Si O O Si O O O O Si O O O O O O Si O Si O O O O O Si O O O O Si O O Si O O Si O Si Si O O O Si Si Si Si O Si Si O Si O O O Si Si O O O O O O O O O O Hf O O O Hf Hf Hf O O O Hf O O O O Hf Hf Hf Hf O Hf Hf O O O O O Hf Hf O O O Hf Hf Hf O O O O O O O Hf O O O O O O O Hf O O Hf Hf Hf O O Hf O O O O Hf O O O O O O Hf Cs O O O Cs Be O Cs Be Be O O Be Cs", "tags": "10011101111111000001100011010111011110101011100001010001110100000111000122221112212121111111212211222121222122221112111221121212211122112211221211111111111111", "positions_angstrom": [[3.771, 1.869, 12.067], [4.524, 10.298, 5.774], [1.972, 4.996, 6.32], [3.634, 0.148, 9.855], [1.039, 4.51, 10.091], [4.588, 3.004, 12.983], [3.104, 3.962, 6.891], [1.754, 7.311, 12.971], [6.26, 7.687, 10.316], [0.855, 8.75, 10.098], [1.346, 6.566, 11.608], [0.801, 9.664, 11.449], [2.761, 2.674, 9.942], [8.704, 2.804, 12.956], [4.598, 0.019, 7.412], [3.506, 0.895, 5.111], [0.924, 6.164, 6.786], [7.426, 4.479, 6.168], [9.435, 8.549, 8.484], [3.332, 6.866, 13.053], [7.399, 8.74, 10.978], [1.912, 10.171, 6.716], [0.801, 6.593, 8.355], [9.848, 1.529, 6.119], [1.617, 8.928, 12.648], [0.26, 5.511, 11.107], [3.828, 8.836, 5.55], [7.527, 0.912, 11.684], [4.62, 3.964, 6.224], [4.105, 2.86, 14.472], [0.538, 2.926, 14.228], [10.469, 7.615, 9.317], [3.237, 8.404, 8.069], [4.658, 4.6, 12.61], [9.23, 4.709, 14.861], [5.357, 7.041, 11.522], [2.932, 1.317, 10.792], [7.57, 10.186, 7.368], [10.081, 4.769, 12.341], [2.565, 8.672, 6.595], [9.702, 9.795, 11.883], [9.697, 3.078, 6.525], [9.816, 3.782, 13.653], [6.977, 6.3, 9.715], [7.476, 2.543, 11.958], [2.15, 1.126, 5.994], [9.974, 0.565, 7.432], [9.91, 5.659, 6.402], [6.497, 2.114, 6.755], [2.629, 4.287, 9.796], [7.138, 0.727, 6.184], [8.292, 10.132, 11.096], [8.919, 4.444, 6.874], [8.658, 4.427, 8.492], [4.135, 9.626, 8.697], [7.29, 4.684, 9.391], [5.368, 8.682, 9.368], [4.174, 5.98, 11.96], [6.092, 4.233, 8.37], [1.513, 0.61, 11.223], [2.488, 2.455, 6.89], [8.942, 10.105, 8.25], [6.124, 3.7, 6.826], [1.508, 7.546, 6.112], [8.492, 1.073, 5.339], [7.411, 3.655, 10.693], [8.736, 0.242, 9.677], [9.735, 6.546, 10.325], [3.309, 4.565, 8.356], [6.03, 0.002, 5.238], [0.724, 1.404, 5.262], [3.437, 5.393, 10.65], [3.522, 2.423, 22.068], [5.272, 3.539, 22.349], [0.026, 4.95, 21.868], [5.266, 4.91, 23.818], [8.473, 0.792, 19.512], [6.979, 9.854, 19.684], [7.009, 5.077, 19.653], [7.025, 0.956, 23.459], [7.023, 10.2, 21.877], [8.729, 6.25, 19.86], [1.771, 10.16, 23.831], [8.784, 7.51, 18.177], [7.02, 7.674, 22.06], [5.243, 8.977, 20.285], [1.732, 9.413, 20.138], [-0.094, 9.116, 18.169], [1.758, 8.133, 18.373], [3.732, 10.26, 19.714], [-0.043, 5.053, 19.669], [5.02, 2.505, 18.45], [3.511, 4.95, 21.868], [9.022, 2.441, 18.508], [8.776, 3.538, 22.352], [8.769, 4.913, 23.819], [3.691, 4.164, 17.96], [3.385, 9.285, 18.065], [8.778, 10.161, 23.829], [5.273, 10.161, 23.832], [5.27, 8.791, 22.359], [3.614, 5.138, 19.792], [3.519, 10.199, 21.875], [6.258, 4.245, 15.458], [0.025, 2.423, 22.07], [3.516, 6.201, 23.453], [1.773, 3.541, 22.356], [10.291, -0.226, 19.781], [0.024, 10.201, 21.871], [0.019, 7.675, 22.063], [5.276, 2.103, 23.879], [1.765, 7.354, 23.883], [8.799, 8.891, 20.241], [5.373, 6.119, 19.505], [3.131, 1.551, 18.914], [3.524, 0.954, 23.459], [5.565, 0.769, 19.272], [8.907, 3.665, 20.222], [1.718, 4.072, 20.144], [1.775, 2.103, 23.886], [5.27, 7.351, 23.881], [0.284, 6.544, 18.232], [1.858, 2.457, 16.766], [7.018, 6.204, 23.448], [5.23, 2.041, 16.605], [7.015, 4.949, 21.864], [7.898, 4.249, 16.455], [8.771, 8.791, 22.355], [0.025, 0.952, 23.459], [0.377, 1.461, 18.762], [1.892, 7.68, 16.424], [0.523, 6.354, 16.063], [7.027, 2.424, 22.065], [8.766, 7.353, 23.88], [8.57, 2.338, 16.583], [2.539, 6.721, 19.477], [1.768, 8.791, 22.356], [3.518, 7.674, 22.069], [7.538, 5.87, 17.675], [5.223, 3.668, 20.228], [1.769, 4.911, 23.83], [8.774, 2.104, 23.886], [7.016, 3.436, 18.339], [0.019, 6.205, 23.453], [3.393, 0.118, 15.392], [9.264, 7.322, 16.196], [0.748, 6.896, 14.105], [9.898, 4.189, 17.913], [9.669, -0.072, 15.461], [5.242, 3.091, 15.522], [1.717, 4.698, 15.977], [4.99, 7.032, 16.711], [1.239, 3.259, 15.555], [2.557, 3.868, 16.99], [7.295, 8.837, 18.023], [6.13, 2.603, 12.788], [1.781, 1.875, 18.209], [7.936, 6.966, 13.63]]}, "run_times": ["melt and quench of 2 cells with the learned potential PET-MAD, 64 runs (158 atoms): 2,095 to 4,221 s each on 4 vCPUs (AMD EPYC, Intel Xeon).", "r²SCAN relaxation, 125 runs (158 atoms): 93 to 1,151 s each on 16 vCPUs (AMD EPYC, Intel Xeon).", "HSE06 single point, 4 runs (158 atoms): 336 to 896 s each on 16 vCPUs (AMD EPYC, Intel Xeon)."]}